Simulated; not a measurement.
{"material": "amorphous Ti₀.₆Be₀.₄O₁.₆ on GaN", "family": "amorphous insulators on GaN and silicon carbide", "design": {"channel": "GaN", "host": "Ti", "guest": "Be", "share": 0.4, "nitrogen": 0}, "what": "one periodic stack of amorphous Ti₀.₆Be₀.₄O₁.₆ and GaN(0001), with two interfaces", "formula": "Be18Ga120Ti27H18N120O81", "method": "Quenched from the melt with the learned potential PET-MAD, and partly relaxed in r²SCAN with the channel's inner planes held. The barriers use this stack's line-up, HSE06 edges for the channel, and dielectric-dependent PBE0 edges for the vibrating glass. The channel is two mirrored halves, whose backs are capped with hydrogen and face each other across a gap.", "check_against_measurements": {"summary": "Barriers for holes were compared with 18 photoemission values from three groups, mostly of simple oxides on GaN. A change of insulator within one group's values was 0.63 eV off, against 1.03 eV for predicting no change, but among the metal oxides alone it was hardly better than predicting no change. Barriers for electrons failed the same check (1.6 eV off, no better than no change), and oxynitrides, the interface's own dipole and the other properties are unchecked.", "properties": {"barrier for holes": {"bar": "missed, with an error in a change of 0.63 eV, where 0.5 was allowed and predicting no change gives 1.03", "least_change_taken_as_resolved": "0.65 eV"}}, "failed": {"barrier for electrons": "an error in a change of 1.63 eV, against a bar of 0.50 and 1.60 for predicting no change"}}, "known_limit": "Against 12 measured cases on GaN and SiC, ten of this method's conduction edges were within about 0.8 eV, as often high as low. MgO's was about 3 eV too low, and that of an oxide of Al and Ti 1.5 eV too high. So a change in the barrier for electrons between insulators was no better than predicting none.", "caveats": ["By our own rule, a cell is partly crystallised if its cations' strongest Bragg peak is over half a perfect crystal's. Glassy ones have 0.15 to 0.4 of it, and some lie between.", "The hybrid's gaps of these glasses can miss those of real films by about 2 eV either way. Silica's is 9.9 eV against a measured 8.9 (Afanas'ev and Stesmans, 2000), and MgO's barriers on GaN are 2.3 eV for holes and 0.1 for electrons, against a measured 1.2 and 2.8 (Supardan and colleagues, 2019)."], "against_photoemission": "This very pair wasn't compared. In the check's TiO₂ on GaN, the insulator's conduction edge over the channel's valence edge is 0.53 eV above one group's measured value, and the barrier for holes is 0.34 eV above one group's measured value. This design may miss by another amount.", "quench_ps": 14.1, "partly_crystallised": false, "strongest_bragg_peak_of_the_cations": 0.163, "barriers_ev": {"electrons": 0.859, "holes": 1.039}, "r2scan_gap_at_one_k_point_ev": 2.282, "largest_force_left_ev_angstrom": 0.114, "structure_from_learned_potential": {"lattice_angstrom": [[9.567, 5.524, 0.0], [-9.567, 5.524, 0.0], [0.0, 0.0, 45.022]], "sites_fractional": [["Ga", 0.9938, 0.4935, 0.6239], ["Ga", 0.1675, 0.8421, 0.6233], ["Ga", 0.9992, 0.0033, 0.6227], ["Ga", 0.1731, 0.3443, 0.619], ["Ga", 0.3299, 0.6731, 0.6218], ["Ga", 0.34, 0.1728, 0.6221], ["Ga", 0.5029, 0.5053, 0.6187], ["Ga", 0.6575, 0.8298, 0.6288], ["Ga", 0.497, 0.0027, 0.624], ["Ga", 0.6653, 0.3361, 0.6236], ["Ga", 0.8351, 0.6713, 0.6248], ["Ga", 0.8279, 0.1635, 0.6227], ["N", 0.1591, 0.6675, 0.6105], ["N", 0.3332, 0.0029, 0.608], ["N", 0.1695, 0.1714, 0.6099], ["N", 0.3386, 0.5117, 0.6057], ["N", 0.5006, 0.8382, 0.6097], ["N", 0.5028, 0.3382, 0.6075], ["N", 0.6722, 0.6756, 0.6096], ["N", 0.827, 0.9947, 0.6109], ["N", 0.6618, 0.1676, 0.6088], ["N", 0.833, 0.5034, 0.6098], ["N", 0.9998, 0.8371, 0.6087], ["N", 0.9972, 0.33, 0.6078], ["Ga", 0.1652, 0.6666, 0.566], ["Ga", 0.3337, 0.9999, 0.5653], ["Ga", 0.1671, 0.1666, 0.5655], ["Ga", 0.3344, 0.5021, 0.5637], ["Ga", 0.5015, 0.8345, 0.5662], ["Ga", 0.5009, 0.3335, 0.5647], ["Ga", 0.6691, 0.67, 0.5661], ["Ga", 0.8313, 0.9982, 0.5666], ["Ga", 0.6654, 0.1665, 0.5658], ["Ga", 0.8331, 0.5007, 0.5662], ["Ga", 0.9998, 0.8332, 0.5658], ["Ga", 0.9987, 0.3328, 0.565], ["N", 0.0, 0.5, 0.5513], ["N", 0.1667, 0.8333, 0.5513], ["N", 0.0, 0.0, 0.5513], ["N", 0.1667, 0.3333, 0.5513], ["N", 0.3333, 0.6667, 0.5513], ["N", 0.3333, 0.1667, 0.5513], ["N", 0.5, 0.5, 0.5513], ["N", 0.6667, 0.8333, 0.5513], ["N", 0.5, 0.0, 0.5513], ["N", 0.6667, 0.3333, 0.5513], ["N", 0.8333, 0.6667, 0.5513], ["N", 0.8333, 0.1667, 0.5513], ["Ga", 0.0, 0.5, 0.5078], ["Ga", 0.1667, 0.8333, 0.5078], ["Ga", 0.0, 0.0, 0.5078], ["Ga", 0.1667, 0.3333, 0.5078], ["Ga", 0.3333, 0.6667, 0.5078], ["Ga", 0.3333, 0.1667, 0.5078], ["Ga", 0.5, 0.5, 0.5078], ["Ga", 0.6667, 0.8333, 0.5078], ["Ga", 0.5, 0.0, 0.5078], ["Ga", 0.6667, 0.3333, 0.5078], ["Ga", 0.8333, 0.6667, 0.5078], ["Ga", 0.8333, 0.1667, 0.5078], ["N", 0.1667, 0.6667, 0.4936], ["N", 0.3333, 1.0, 0.4936], ["N", 0.1667, 0.1667, 0.4936], ["N", 0.3333, 0.5, 0.4936], ["N", 0.5, 0.8333, 0.4936], ["N", 0.5, 0.3333, 0.4936], ["N", 0.6667, 0.6667, 0.4936], ["N", 0.8333, 1.0, 0.4936], ["N", 0.6667, 0.1667, 0.4936], ["N", 0.8333, 0.5, 0.4936], ["N", 0.0, 0.8333, 0.4936], ["N", 1.0, 0.3333, 0.4936], ["Ga", 0.1667, 0.6667, 0.4501], ["Ga", 0.3333, 1.0, 0.4501], ["Ga", 0.1667, 0.1667, 0.4501], ["Ga", 0.3333, 0.5, 0.4501], ["Ga", 0.5, 0.8333, 0.4501], ["Ga", 0.5, 0.3333, 0.4501], ["Ga", 0.6667, 0.6667, 0.4501], ["Ga", 0.8333, 1.0, 0.4501], ["Ga", 0.6667, 0.1667, 0.4501], ["Ga", 0.8333, 0.5, 0.4501], ["Ga", 0.0, 0.8333, 0.4501], ["Ga", 1.0, 0.3333, 0.4501], ["N", 0.0, 0.5, 0.4359], ["N", 0.1667, 0.8333, 0.4359], ["N", 0.0, 0.0, 0.4359], ["N", 0.1667, 0.3333, 0.4359], ["N", 0.3333, 0.6667, 0.4359], ["N", 0.3333, 0.1667, 0.4359], ["N", 0.5, 0.5, 0.4359], ["N", 0.6667, 0.8333, 0.4359], ["N", 0.5, 0.0, 0.4359], ["N", 0.6667, 0.3333, 0.4359], ["N", 0.8333, 0.6667, 0.4359], ["N", 0.8333, 0.1667, 0.4359], ["Ga", 0.0, 0.5, 0.3925], ["Ga", 0.1667, 0.8333, 0.3925], ["Ga", 0.0, 0.0, 0.3925], ["Ga", 0.1667, 0.3333, 0.3925], ["Ga", 0.3333, 0.6667, 0.3925], ["Ga", 0.3333, 0.1667, 0.3925], ["Ga", 0.5, 0.5, 0.3925], ["Ga", 0.6667, 0.8333, 0.3925], ["Ga", 0.5, 0.0, 0.3925], ["Ga", 0.6667, 0.3333, 0.3925], ["Ga", 0.8333, 0.6667, 0.3925], ["Ga", 0.8333, 0.1667, 0.3925], ["N", 0.1667, 0.6667, 0.3782], ["N", 0.3333, 1.0, 0.3782], ["N", 0.1667, 0.1667, 0.3782], ["N", 0.3333, 0.5, 0.3782], ["N", 0.5, 0.8333, 0.3782], ["N", 0.5, 0.3333, 0.3782], ["N", 0.6667, 0.6667, 0.3782], ["N", 0.8333, 1.0, 0.3782], ["N", 0.6667, 0.1667, 0.3782], ["N", 0.8333, 0.5, 0.3782], ["N", 0.0, 0.8333, 0.3782], ["N", 1.0, 0.3333, 0.3782], ["H", 0.3333, 1.0, 0.3556], ["H", 0.1667, 0.1667, 0.3556], ["H", 0.3333, 0.5, 0.3556], ["H", 0.5, 0.8333, 0.3556], ["H", 0.6667, 0.6667, 0.3556], ["H", 0.6667, 0.1667, 0.3556], ["H", 0.8333, 0.5, 0.3556], ["H", 0.0, 0.8333, 0.3556], ["H", 1.0, 0.3333, 0.3556], ["Ga", 0.9904, 0.494, 0.999], ["Ga", 0.1691, 0.834, 0.9994], ["Ga", 0.0, 0.0024, 0.0008], ["Ga", 0.1639, 0.3351, 0.0016], ["Ga", 0.3284, 0.6614, 0.9994], ["Ga", 0.3302, 0.1716, 0.9996], ["Ga", 0.5032, 0.5061, 0.0027], ["Ga", 0.6642, 0.8325, 0.0021], ["Ga", 0.4977, 0.9986, 0.9995], ["Ga", 0.6622, 0.336, 0.001], ["Ga", 0.8333, 0.6698, 0.9986], ["Ga", 0.8281, 0.1633, 0.9996], ["N", 0.1602, 0.6608, 0.0134], ["N", 0.3338, 0.0053, 0.0133], ["N", 0.165, 0.1682, 0.0153], ["N", 0.333, 0.5009, 0.0149], ["N", 0.4942, 0.8296, 0.0146], ["N", 0.496, 0.3345, 0.015], ["N", 0.6702, 0.6705, 0.0158], ["N", 0.8324, 0.9992, 0.0148], ["N", 0.6627, 0.1677, 0.0138], ["N", 0.8299, 0.503, 0.0143], ["N", 0.0023, 0.835, 0.0131], ["N", 0.9936, 0.3303, 0.0141], ["Ga", 0.1656, 0.6655, 0.057], ["Ga", 0.3337, 0.0011, 0.0571], ["Ga", 0.1669, 0.1669, 0.058], ["Ga", 0.3334, 0.5006, 0.058], ["Ga", 0.4988, 0.8326, 0.0577], ["Ga", 0.4993, 0.3329, 0.058], ["Ga", 0.668, 0.6674, 0.0583], ["Ga", 0.8337, 0.0002, 0.0579], ["Ga", 0.6662, 0.1667, 0.0573], ["Ga", 0.8332, 0.5009, 0.0574], ["Ga", 0.0003, 0.8332, 0.057], ["Ga", 0.9988, 0.3329, 0.0575], ["N", 0.0, 0.5, 0.0719], ["N", 0.1667, 0.8333, 0.0719], ["N", 0.0, 0.0, 0.0719], ["N", 0.1667, 0.3333, 0.0719], ["N", 0.3333, 0.6667, 0.0719], ["N", 0.3333, 0.1667, 0.0719], ["N", 0.5, 0.5, 0.0719], ["N", 0.6667, 0.8333, 0.0719], ["N", 0.5, 0.0, 0.0719], ["N", 0.6667, 0.3333, 0.0719], ["N", 0.8333, 0.6667, 0.0719], ["N", 0.8333, 0.1667, 0.0719], ["Ga", 0.0, 0.5, 0.1154], ["Ga", 0.1667, 0.8333, 0.1154], ["Ga", 0.0, 0.0, 0.1154], ["Ga", 0.1667, 0.3333, 0.1154], ["Ga", 0.3333, 0.6667, 0.1154], ["Ga", 0.3333, 0.1667, 0.1154], ["Ga", 0.5, 0.5, 0.1154], ["Ga", 0.6667, 0.8333, 0.1154], ["Ga", 0.5, 0.0, 0.1154], ["Ga", 0.6667, 0.3333, 0.1154], ["Ga", 0.8333, 0.6667, 0.1154], ["Ga", 0.8333, 0.1667, 0.1154], ["N", 0.1667, 0.6667, 0.1296], ["N", 0.3333, 1.0, 0.1296], ["N", 0.1667, 0.1667, 0.1296], ["N", 0.3333, 0.5, 0.1296], ["N", 0.5, 0.8333, 0.1296], ["N", 0.5, 0.3333, 0.1296], ["N", 0.6667, 0.6667, 0.1296], ["N", 0.8333, 1.0, 0.1296], ["N", 0.6667, 0.1667, 0.1296], ["N", 0.8333, 0.5, 0.1296], ["N", 0.0, 0.8333, 0.1296], ["N", 1.0, 0.3333, 0.1296], ["Ga", 0.1667, 0.6667, 0.1731], ["Ga", 0.3333, 1.0, 0.1731], ["Ga", 0.1667, 0.1667, 0.1731], ["Ga", 0.3333, 0.5, 0.1731], ["Ga", 0.5, 0.8333, 0.1731], ["Ga", 0.5, 0.3333, 0.1731], ["Ga", 0.6667, 0.6667, 0.1731], ["Ga", 0.8333, 1.0, 0.1731], ["Ga", 0.6667, 0.1667, 0.1731], ["Ga", 0.8333, 0.5, 0.1731], ["Ga", 0.0, 0.8333, 0.1731], ["Ga", 1.0, 0.3333, 0.1731], ["N", 0.0, 0.5, 0.1873], ["N", 0.1667, 0.8333, 0.1873], ["N", 0.0, 0.0, 0.1873], ["N", 0.1667, 0.3333, 0.1873], ["N", 0.3333, 0.6667, 0.1873], ["N", 0.3333, 0.1667, 0.1873], ["N", 0.5, 0.5, 0.1873], ["N", 0.6667, 0.8333, 0.1873], ["N", 0.5, 0.0, 0.1873], ["N", 0.6667, 0.3333, 0.1873], ["N", 0.8333, 0.6667, 0.1873], ["N", 0.8333, 0.1667, 0.1873], ["Ga", 0.0, 0.5, 0.2307], ["Ga", 0.1667, 0.8333, 0.2307], ["Ga", 0.0, 0.0, 0.2307], ["Ga", 0.1667, 0.3333, 0.2307], ["Ga", 0.3333, 0.6667, 0.2307], ["Ga", 0.3333, 0.1667, 0.2307], ["Ga", 0.5, 0.5, 0.2307], ["Ga", 0.6667, 0.8333, 0.2307], ["Ga", 0.5, 0.0, 0.2307], ["Ga", 0.6667, 0.3333, 0.2307], ["Ga", 0.8333, 0.6667, 0.2307], ["Ga", 0.8333, 0.1667, 0.2307], ["N", 0.1667, 0.6667, 0.245], ["N", 0.3333, 1.0, 0.245], ["N", 0.1667, 0.1667, 0.245], ["N", 0.3333, 0.5, 0.245], ["N", 0.5, 0.8333, 0.245], ["N", 0.5, 0.3333, 0.245], ["N", 0.6667, 0.6667, 0.245], ["N", 0.8333, 1.0, 0.245], ["N", 0.6667, 0.1667, 0.245], ["N", 0.8333, 0.5, 0.245], ["N", 0.0, 0.8333, 0.245], ["N", 1.0, 0.3333, 0.245], ["H", 0.3333, 1.0, 0.2676], ["H", 0.1667, 0.1667, 0.2676], ["H", 0.3333, 0.5, 0.2676], ["H", 0.5, 0.8333, 0.2676], ["H", 0.6667, 0.6667, 0.2676], ["H", 0.6667, 0.1667, 0.2676], ["H", 0.8333, 0.5, 0.2676], ["H", 0.0, 0.8333, 0.2676], ["H", 1.0, 0.3333, 0.2676], ["O", 0.8688, 0.7025, 0.6654], ["O", 0.6153, 0.802, 0.8637], ["O", 0.3734, 0.2225, 0.7598], ["O", 0.3293, 0.2766, 0.871], ["O", 0.1679, 0.8919, 0.6633], ["Be", 0.7986, 0.3, 0.6741], ["O", 0.183, 0.9472, 0.7656], ["O", 0.8718, 0.943, 0.8525], ["O", 0.5044, 0.5153, 0.6591], ["O", 0.4986, 0.8613, 0.9111], ["O", 0.3968, 0.1837, 0.6612], ["Be", 0.4419, 0.2467, 0.8818], ["O", 0.021, 0.2205, 0.6954], ["O", 0.7944, 0.9682, 0.9109], ["Be", 0.849, 0.6912, 0.9238], ["O", 0.5427, 0.3454, 0.9068], ["Ti", 0.5423, 0.9152, 0.7681], ["Be", 0.3539, 0.5474, 0.733], ["Ti", 0.2331, 0.3383, 0.8891], ["O", 0.3515, 0.708, 0.8631], ["Be", 0.9668, 0.7445, 0.7353], ["O", 0.3066, 0.6348, 0.9573], ["O", 0.4566, 0.5433, 0.8175], ["O", 0.6492, 0.812, 0.7553], ["O", 0.5746, 0.9558, 0.7199], ["O", 0.8765, 0.5271, 0.8062], ["O", 0.9638, 0.4274, 0.6634], ["O", 0.3547, 0.432, 0.9201], ["Be", 0.9466, 0.9875, 0.8227], ["Ti", 0.1829, 0.1164, 0.7795], ["O", 0.9472, 0.8435, 0.9069], ["O", 0.204, 0.58, 0.8069], ["Ti", 0.1706, 0.5874, 0.8828], ["Ti", 0.3265, 0.7994, 0.9388], ["O", 0.3731, 0.4579, 0.7565], ["O", 0.2986, 0.8818, 0.7137], ["Ti", 0.7885, 0.3957, 0.9346], ["O", 0.473, 0.1307, 0.8739], ["O", 0.4433, 0.6849, 0.7145], ["Be", 0.4832, 0.194, 0.7765], ["O", 0.8545, 0.5562, 0.9085], ["O", 0.599, 0.7939, 0.6697], ["O", 0.4937, 0.9553, 0.9595], ["Ti", 0.6572, 0.9602, 0.9394], ["Ti", 0.7165, 0.4568, 0.7837], ["O", 0.0321, 0.0454, 0.9604], ["O", 0.5498, 0.3202, 0.7999], ["O", 0.1519, 0.4617, 0.9105], ["O", 0.0553, 0.972, 0.8056], ["Ti", 0.422, 0.8452, 0.6944], ["Ti", 0.8532, 0.5446, 0.8661], ["Ti", 0.9658, 0.0026, 0.9218], ["Be", 0.49, 0.7984, 0.8807], ["Be", 0.5407, 0.2828, 0.6833], ["O", 0.6907, 0.6777, 0.9132], ["Ti", 0.3301, 0.5862, 0.832], ["O", 0.4457, 0.9679, 0.6647], ["O", 0.1221, 0.5291, 0.7146], ["O", 0.0232, 0.553, 0.8568], ["Be", 0.1673, 0.2035, 0.9492], ["O", 0.3221, 0.2155, 0.9585], ["O", 0.5107, 0.3811, 0.7061], ["Be", 0.799, 0.6407, 0.6968], ["O", 0.5284, 0.0898, 0.7676], ["O", 0.6569, 0.815, 0.9605], ["O", 0.3281, 0.6858, 0.6638], ["Be", 0.7286, 0.7131, 0.7568], ["O", 0.1681, 0.3389, 0.9611], ["O", 0.791, 0.1544, 0.662], ["O", 0.8573, 0.0361, 0.8049], ["Be", 0.2412, 0.4743, 0.9403], ["Ti", 0.6533, 0.2019, 0.8748], ["Ti", 0.9853, 0.5252, 0.7365], ["O", 0.2675, 0.2641, 0.8053], ["O", 0.8188, 0.6891, 0.9584], ["Ti", 0.7098, 0.9566, 0.835], ["O", 0.291, 0.4349, 0.7069], ["Ti", 0.3576, 0.3148, 0.7245], ["O", 0.7672, 0.1232, 0.7596], ["O", 0.8933, 0.7711, 0.7632], ["O", 0.9278, 0.4452, 0.96], ["Ti", 0.0205, 0.0414, 0.7028], ["O", 0.9477, 0.2932, 0.8163], ["O", 0.7997, 0.6694, 0.8573], ["O", 0.0087, 0.8699, 0.7106], ["O", 0.6983, 0.0891, 0.8541], ["O", 0.6381, 0.3491, 0.9601], ["O", 0.2282, 0.1343, 0.707], ["Ti", 0.9242, 0.1933, 0.7791], ["O", 0.7454, 0.2457, 0.9113], ["Ti", 0.01, 0.4692, 0.8081], ["O", 0.1145, 0.1755, 0.9121], ["Ti", 0.0938, 0.4008, 0.6858], ["O", 0.5071, 0.1568, 0.7077], ["Be", 0.8475, 0.142, 0.6936], ["O", 0.6799, 0.3358, 0.6646], ["O", 0.0606, 0.1532, 0.7593], ["Ti", 0.3174, 0.0343, 0.6883], ["Ti", 0.4331, 0.4111, 0.7912], ["O", 0.2177, 0.4246, 0.6565], ["O", 0.8294, 0.9954, 0.7075], ["O", 0.0843, 0.7009, 0.7502], ["O", 0.003, 0.9909, 0.6641], ["Be", 0.2394, 0.8434, 0.7515], ["Be", 0.0288, 0.864, 0.7802], ["O", 0.7773, 0.1067, 0.961], ["Ti", 0.4729, 0.3721, 0.9395], ["O", 0.2124, 0.8354, 0.9602], ["Be", 0.6686, 0.6793, 0.9485], ["O", 0.5411, 0.5347, 0.9621], ["O", 0.3633, 0.8165, 0.764], ["Ti", 0.6642, 0.826, 0.714], ["O", 0.718, 0.3572, 0.7519], ["O", 0.9877, 0.4064, 0.7677], ["O", 0.6408, 0.5613, 0.7739], ["O", 0.7229, 0.3736, 0.8569], ["O", 0.2086, 0.7307, 0.9065], ["O", 0.5693, 0.8881, 0.8076], ["Be", 0.0094, 0.8424, 0.675], ["O", 0.7157, 0.6936, 0.7162], ["Ti", 0.4061, 0.5766, 0.6772], ["Ti", 0.6528, 0.1804, 0.7334], ["Ti", 0.7668, 0.7886, 0.8801], ["O", 0.8803, 0.5919, 0.7171], ["O", 0.2151, 0.4457, 0.8572], ["O", 0.8107, 0.2607, 0.7086]]}, "structure_after_r2scan": {"lattice_angstrom": [[9.567, 5.524, 0.0], [-9.567, 5.524, 0.0], [0.0, 0.0, 45.022]], "sites_fractional": [["Ga", 0.9955, 0.4911, 0.624], ["Ga", 0.1695, 0.8391, 0.623], ["Ga", 0.0011, 0.0002, 0.6226], ["Ga", 0.1738, 0.3418, 0.6192], ["Ga", 0.3326, 0.6709, 0.6217], ["Ga", 0.3425, 0.1701, 0.6226], ["Ga", 0.5048, 0.503, 0.6191], ["Ga", 0.6602, 0.8286, 0.6287], ["Ga", 0.4986, 0.9998, 0.6238], ["Ga", 0.6676, 0.3333, 0.624], ["Ga", 0.8371, 0.6687, 0.6246], ["Ga", 0.83, 0.1609, 0.6226], ["N", 0.1613, 0.6649, 0.6105], ["N", 0.3351, 0.0009, 0.608], ["N", 0.1718, 0.1694, 0.6102], ["N", 0.3401, 0.5091, 0.6061], ["N", 0.5025, 0.8358, 0.6095], ["N", 0.5049, 0.3359, 0.6078], ["N", 0.6735, 0.6734, 0.6097], ["N", 0.8296, 0.9928, 0.6106], ["N", 0.6641, 0.1654, 0.6089], ["N", 0.8345, 0.5007, 0.6098], ["N", 0.0019, 0.8346, 0.6086], ["N", 0.999, 0.3282, 0.6078], ["Ga", 0.1653, 0.6662, 0.5661], ["Ga", 0.3339, 0.9998, 0.5653], ["Ga", 0.1674, 0.1664, 0.5657], ["Ga", 0.3346, 0.5019, 0.5639], ["Ga", 0.5017, 0.8344, 0.5661], ["Ga", 0.5012, 0.3333, 0.565], ["Ga", 0.6692, 0.6698, 0.5662], ["Ga", 0.8317, 0.998, 0.5665], ["Ga", 0.6656, 0.1664, 0.5658], ["Ga", 0.8332, 0.5003, 0.5662], ["Ga", 0.9999, 0.8329, 0.5656], ["Ga", 0.999, 0.3326, 0.565], ["N", 0.0, 0.5, 0.5513], ["N", 0.1667, 0.8333, 0.5513], ["N", 0.0, 0.0, 0.5513], ["N", 0.1667, 0.3333, 0.5513], ["N", 0.3333, 0.6667, 0.5513], ["N", 0.3333, 0.1667, 0.5513], ["N", 0.5, 0.5, 0.5513], ["N", 0.6667, 0.8333, 0.5513], ["N", 0.5, 0.0, 0.5513], ["N", 0.6667, 0.3333, 0.5513], ["N", 0.8333, 0.6667, 0.5513], ["N", 0.8333, 0.1667, 0.5513], ["Ga", 0.0, 0.5, 0.5078], ["Ga", 0.1667, 0.8333, 0.5078], ["Ga", 0.0, 0.0, 0.5078], ["Ga", 0.1667, 0.3333, 0.5078], ["Ga", 0.3333, 0.6667, 0.5078], ["Ga", 0.3333, 0.1667, 0.5078], ["Ga", 0.5, 0.5, 0.5078], ["Ga", 0.6667, 0.8333, 0.5078], ["Ga", 0.5, 0.0, 0.5078], ["Ga", 0.6667, 0.3333, 0.5078], ["Ga", 0.8333, 0.6667, 0.5078], ["Ga", 0.8333, 0.1667, 0.5078], ["N", 0.1667, 0.6667, 0.4936], ["N", 0.3333, 1.0, 0.4936], ["N", 0.1667, 0.1667, 0.4936], ["N", 0.3333, 0.5, 0.4936], ["N", 0.5, 0.8333, 0.4936], ["N", 0.5, 0.3333, 0.4936], ["N", 0.6667, 0.6667, 0.4936], ["N", 0.8333, 1.0, 0.4936], ["N", 0.6667, 0.1667, 0.4936], ["N", 0.8333, 0.5, 0.4936], ["N", 0.0, 0.8333, 0.4936], ["N", 1.0, 0.3333, 0.4936], ["Ga", 0.1667, 0.6667, 0.4501], ["Ga", 0.3333, 1.0, 0.4501], ["Ga", 0.1667, 0.1667, 0.4501], ["Ga", 0.3333, 0.5, 0.4501], ["Ga", 0.5, 0.8333, 0.4501], ["Ga", 0.5, 0.3333, 0.4501], ["Ga", 0.6667, 0.6667, 0.4501], ["Ga", 0.8333, 1.0, 0.4501], ["Ga", 0.6667, 0.1667, 0.4501], ["Ga", 0.8333, 0.5, 0.4501], ["Ga", 0.0, 0.8333, 0.4501], ["Ga", 1.0, 0.3333, 0.4501], ["N", 0.0, 0.5, 0.4359], ["N", 0.1667, 0.8333, 0.4359], ["N", 0.0, 0.0, 0.4359], ["N", 0.1667, 0.3333, 0.4359], ["N", 0.3333, 0.6667, 0.4359], ["N", 0.3333, 0.1667, 0.4359], ["N", 0.5, 0.5, 0.4359], ["N", 0.6667, 0.8333, 0.4359], ["N", 0.5, 0.0, 0.4359], ["N", 0.6667, 0.3333, 0.4359], ["N", 0.8333, 0.6667, 0.4359], ["N", 0.8333, 0.1667, 0.4359], ["Ga", 0.0, 0.5, 0.3925], ["Ga", 0.1667, 0.8333, 0.3925], ["Ga", 0.0, 0.0, 0.3925], ["Ga", 0.1667, 0.3333, 0.3925], ["Ga", 0.3333, 0.6667, 0.3925], ["Ga", 0.3333, 0.1667, 0.3925], ["Ga", 0.5, 0.5, 0.3925], ["Ga", 0.6667, 0.8333, 0.3925], ["Ga", 0.5, 0.0, 0.3925], ["Ga", 0.6667, 0.3333, 0.3925], ["Ga", 0.8333, 0.6667, 0.3925], ["Ga", 0.8333, 0.1667, 0.3925], ["N", 0.1667, 0.6667, 0.3782], ["N", 0.3333, 1.0, 0.3782], ["N", 0.1667, 0.1667, 0.3782], ["N", 0.3333, 0.5, 0.3782], ["N", 0.5, 0.8333, 0.3782], ["N", 0.5, 0.3333, 0.3782], ["N", 0.6667, 0.6667, 0.3782], ["N", 0.8333, 1.0, 0.3782], ["N", 0.6667, 0.1667, 0.3782], ["N", 0.8333, 0.5, 0.3782], ["N", 0.0, 0.8333, 0.3782], ["N", 1.0, 0.3333, 0.3782], ["H", 0.3333, 1.0, 0.3556], ["H", 0.1667, 0.1667, 0.3556], ["H", 0.3333, 0.5, 0.3556], ["H", 0.5, 0.8333, 0.3556], ["H", 0.6667, 0.6667, 0.3556], ["H", 0.6667, 0.1667, 0.3556], ["H", 0.8333, 0.5, 0.3556], ["H", 0.0, 0.8333, 0.3556], ["H", 1.0, 0.3333, 0.3556], ["Ga", 0.9899, 0.4915, 0.9989], ["Ga", 0.1702, 0.8325, 0.9992], ["Ga", 0.0007, 0.0012, 0.0009], ["Ga", 0.1648, 0.3339, 0.0014], ["Ga", 0.3287, 0.6601, 0.9992], ["Ga", 0.3309, 0.1703, 0.9996], ["Ga", 0.5039, 0.505, 0.0026], ["Ga", 0.6647, 0.8314, 0.002], ["Ga", 0.4987, 0.9974, 0.9991], ["Ga", 0.6627, 0.3346, 0.0012], ["Ga", 0.8341, 0.6691, 0.999], ["Ga", 0.8291, 0.1622, 0.9995], ["N", 0.1604, 0.659, 0.0132], ["N", 0.3349, 0.0043, 0.0132], ["N", 0.1658, 0.1673, 0.0152], ["N", 0.3337, 0.4999, 0.0148], ["N", 0.4947, 0.8286, 0.0144], ["N", 0.4965, 0.3336, 0.015], ["N", 0.6706, 0.6696, 0.0159], ["N", 0.8331, 0.9979, 0.0148], ["N", 0.6636, 0.1665, 0.0137], ["N", 0.8303, 0.5017, 0.0142], ["N", 0.0038, 0.8344, 0.0131], ["N", 0.9948, 0.329, 0.0141], ["Ga", 0.1656, 0.6652, 0.0569], ["Ga", 0.3339, 0.0011, 0.057], ["Ga", 0.167, 0.1669, 0.058], ["Ga", 0.3334, 0.5005, 0.0579], ["Ga", 0.4988, 0.8325, 0.0576], ["Ga", 0.4992, 0.3329, 0.058], ["Ga", 0.6679, 0.6674, 0.0584], ["Ga", 0.8337, 0.0001, 0.0578], ["Ga", 0.6661, 0.1664, 0.0573], ["Ga", 0.8333, 0.5008, 0.0574], ["Ga", 0.0005, 0.8333, 0.057], ["Ga", 0.9989, 0.3328, 0.0574], ["N", 0.0, 0.5, 0.0719], ["N", 0.1667, 0.8333, 0.0719], ["N", 0.0, 0.0, 0.0719], ["N", 0.1667, 0.3333, 0.0719], ["N", 0.3333, 0.6667, 0.0719], ["N", 0.3333, 0.1667, 0.0719], ["N", 0.5, 0.5, 0.0719], ["N", 0.6667, 0.8333, 0.0719], ["N", 0.5, 0.0, 0.0719], ["N", 0.6667, 0.3333, 0.0719], ["N", 0.8333, 0.6667, 0.0719], ["N", 0.8333, 0.1667, 0.0719], ["Ga", 0.0, 0.5, 0.1154], ["Ga", 0.1667, 0.8333, 0.1154], ["Ga", 0.0, 0.0, 0.1154], ["Ga", 0.1667, 0.3333, 0.1154], ["Ga", 0.3333, 0.6667, 0.1154], ["Ga", 0.3333, 0.1667, 0.1154], ["Ga", 0.5, 0.5, 0.1154], ["Ga", 0.6667, 0.8333, 0.1154], ["Ga", 0.5, 0.0, 0.1154], ["Ga", 0.6667, 0.3333, 0.1154], ["Ga", 0.8333, 0.6667, 0.1154], ["Ga", 0.8333, 0.1667, 0.1154], ["N", 0.1667, 0.6667, 0.1296], ["N", 0.3333, 1.0, 0.1296], ["N", 0.1667, 0.1667, 0.1296], ["N", 0.3333, 0.5, 0.1296], ["N", 0.5, 0.8333, 0.1296], ["N", 0.5, 0.3333, 0.1296], ["N", 0.6667, 0.6667, 0.1296], ["N", 0.8333, 1.0, 0.1296], ["N", 0.6667, 0.1667, 0.1296], ["N", 0.8333, 0.5, 0.1296], ["N", 0.0, 0.8333, 0.1296], ["N", 1.0, 0.3333, 0.1296], ["Ga", 0.1667, 0.6667, 0.1731], ["Ga", 0.3333, 1.0, 0.1731], ["Ga", 0.1667, 0.1667, 0.1731], ["Ga", 0.3333, 0.5, 0.1731], ["Ga", 0.5, 0.8333, 0.1731], ["Ga", 0.5, 0.3333, 0.1731], ["Ga", 0.6667, 0.6667, 0.1731], ["Ga", 0.8333, 1.0, 0.1731], ["Ga", 0.6667, 0.1667, 0.1731], ["Ga", 0.8333, 0.5, 0.1731], ["Ga", 0.0, 0.8333, 0.1731], ["Ga", 1.0, 0.3333, 0.1731], ["N", 0.0, 0.5, 0.1873], ["N", 0.1667, 0.8333, 0.1873], ["N", 0.0, 0.0, 0.1873], ["N", 0.1667, 0.3333, 0.1873], ["N", 0.3333, 0.6667, 0.1873], ["N", 0.3333, 0.1667, 0.1873], ["N", 0.5, 0.5, 0.1873], ["N", 0.6667, 0.8333, 0.1873], ["N", 0.5, 0.0, 0.1873], ["N", 0.6667, 0.3333, 0.1873], ["N", 0.8333, 0.6667, 0.1873], ["N", 0.8333, 0.1667, 0.1873], ["Ga", 0.0, 0.5, 0.2307], ["Ga", 0.1667, 0.8333, 0.2307], ["Ga", 0.0, 0.0, 0.2307], ["Ga", 0.1667, 0.3333, 0.2307], ["Ga", 0.3333, 0.6667, 0.2307], ["Ga", 0.3333, 0.1667, 0.2307], ["Ga", 0.5, 0.5, 0.2307], ["Ga", 0.6667, 0.8333, 0.2307], ["Ga", 0.5, 0.0, 0.2307], ["Ga", 0.6667, 0.3333, 0.2307], ["Ga", 0.8333, 0.6667, 0.2307], ["Ga", 0.8333, 0.1667, 0.2307], ["N", 0.1667, 0.6667, 0.245], ["N", 0.3333, 1.0, 0.245], ["N", 0.1667, 0.1667, 0.245], ["N", 0.3333, 0.5, 0.245], ["N", 0.5, 0.8333, 0.245], ["N", 0.5, 0.3333, 0.245], ["N", 0.6667, 0.6667, 0.245], ["N", 0.8333, 1.0, 0.245], ["N", 0.6667, 0.1667, 0.245], ["N", 0.8333, 0.5, 0.245], ["N", 0.0, 0.8333, 0.245], ["N", 1.0, 0.3333, 0.245], ["H", 0.3333, 1.0, 0.2676], ["H", 0.1667, 0.1667, 0.2676], ["H", 0.3333, 0.5, 0.2676], ["H", 0.5, 0.8333, 0.2676], ["H", 0.6667, 0.6667, 0.2676], ["H", 0.6667, 0.1667, 0.2676], ["H", 0.8333, 0.5, 0.2676], ["H", 0.0, 0.8333, 0.2676], ["H", 1.0, 0.3333, 0.2676], ["O", 0.8722, 0.6954, 0.665], ["O", 0.6192, 0.7938, 0.8642], ["O", 0.3751, 0.2102, 0.7594], ["O", 0.3333, 0.2708, 0.8714], ["O", 0.1718, 0.8843, 0.6632], ["Be", 0.8017, 0.2925, 0.6741], ["O", 0.1871, 0.9342, 0.7662], ["O", 0.8759, 0.9321, 0.8531], ["O", 0.5033, 0.508, 0.6595], ["O", 0.5026, 0.8572, 0.911], ["O", 0.4004, 0.1749, 0.6615], ["Be", 0.4458, 0.2399, 0.8819], ["O", 0.0262, 0.2087, 0.6953], ["O", 0.7994, 0.9623, 0.9112], ["Be", 0.8469, 0.6824, 0.9246], ["O", 0.5446, 0.3381, 0.9069], ["Ti", 0.5495, 0.9061, 0.768], ["Be", 0.357, 0.5384, 0.7334], ["Ti", 0.2363, 0.3325, 0.8893], ["O", 0.3569, 0.6992, 0.8635], ["Be", 0.9723, 0.735, 0.7349], ["O", 0.3095, 0.6324, 0.9571], ["O", 0.4612, 0.5329, 0.8177], ["O", 0.6525, 0.8025, 0.7548], ["O", 0.5803, 0.9478, 0.7196], ["O", 0.8858, 0.5173, 0.804], ["O", 0.9644, 0.4214, 0.6631], ["O", 0.3585, 0.4276, 0.92], ["Be", 0.9489, 0.9741, 0.8232], ["Ti", 0.1876, 0.1039, 0.7809], ["O", 0.9485, 0.833, 0.9069], ["O", 0.2103, 0.5734, 0.8071], ["Ti", 0.1761, 0.5862, 0.8831], ["Ti", 0.3303, 0.7973, 0.9387], ["O", 0.3753, 0.4493, 0.757], ["O", 0.3036, 0.8736, 0.7134], ["Ti", 0.7848, 0.3821, 0.9349], ["O", 0.476, 0.1242, 0.873], ["O", 0.4464, 0.6747, 0.7143], ["Be", 0.4859, 0.1837, 0.7758], ["O", 0.8523, 0.5453, 0.9101], ["O", 0.6066, 0.7957, 0.6697], ["O", 0.4975, 0.9545, 0.9592], ["Ti", 0.6604, 0.9581, 0.9392], ["Ti", 0.7225, 0.448, 0.7831], ["O", 0.0337, 0.0416, 0.9603], ["O", 0.5558, 0.3099, 0.7989], ["O", 0.1579, 0.4601, 0.9106], ["O", 0.0572, 0.9572, 0.8063], ["Ti", 0.4293, 0.8395, 0.6938], ["Ti", 0.8561, 0.5348, 0.8681], ["Ti", 0.9695, 0.9945, 0.9217], ["Be", 0.4944, 0.7912, 0.881], ["Be", 0.5424, 0.2717, 0.6836], ["O", 0.692, 0.6699, 0.9136], ["Ti", 0.3336, 0.575, 0.8325], ["O", 0.4489, 0.9606, 0.6643], ["O", 0.1184, 0.5183, 0.7146], ["O", 0.0262, 0.5499, 0.8582], ["Be", 0.1679, 0.199, 0.9491], ["O", 0.3229, 0.2114, 0.9585], ["O", 0.5078, 0.3686, 0.7064], ["Be", 0.8033, 0.6336, 0.6962], ["O", 0.5376, 0.0851, 0.7669], ["O", 0.6574, 0.8117, 0.9606], ["O", 0.3333, 0.6795, 0.6636], ["Be", 0.733, 0.7032, 0.7557], ["O", 0.1709, 0.3359, 0.961], ["O", 0.7959, 0.1478, 0.6621], ["O", 0.8619, 0.0243, 0.8052], ["Be", 0.2453, 0.4712, 0.9402], ["Ti", 0.6561, 0.1924, 0.8744], ["Ti", 0.9809, 0.512, 0.7368], ["O", 0.2752, 0.2526, 0.8058], ["O", 0.8199, 0.6875, 0.9589], ["Ti", 0.7131, 0.9457, 0.8351], ["O", 0.2882, 0.4252, 0.7077], ["Ti", 0.3554, 0.3034, 0.7251], ["O", 0.7717, 0.1113, 0.7596], ["O", 0.898, 0.7617, 0.7626], ["O", 0.9234, 0.4329, 0.9604], ["Ti", 0.0231, 0.0302, 0.7026], ["O", 0.9552, 0.2835, 0.8162], ["O", 0.8, 0.6561, 0.8576], ["O", 0.0144, 0.8602, 0.7103], ["O", 0.7038, 0.0807, 0.8535], ["O", 0.6368, 0.3421, 0.9603], ["O", 0.2306, 0.1234, 0.7069], ["Ti", 0.929, 0.1814, 0.7796], ["O", 0.7394, 0.2303, 0.9116], ["Ti", 0.0168, 0.4583, 0.8062], ["O", 0.1187, 0.1694, 0.9124], ["Ti", 0.0882, 0.3889, 0.6863], ["O", 0.5164, 0.1489, 0.7076], ["Be", 0.8537, 0.1334, 0.6935], ["O", 0.6827, 0.3281, 0.6649], ["O", 0.0678, 0.1442, 0.7608], ["Ti", 0.3192, 0.0235, 0.6884], ["Ti", 0.4391, 0.4025, 0.7911], ["O", 0.2145, 0.4151, 0.6573], ["O", 0.8346, 0.9874, 0.7079], ["O", 0.0864, 0.6883, 0.7501], ["O", 0.0051, 0.9806, 0.6639], ["Be", 0.2426, 0.8319, 0.7521], ["Be", 0.032, 0.8525, 0.7803], ["O", 0.7806, 0.104, 0.961], ["Ti", 0.4752, 0.3671, 0.9395], ["O", 0.2155, 0.8319, 0.9603], ["Be", 0.6694, 0.6759, 0.9488], ["O", 0.5425, 0.5306, 0.9622], ["O", 0.3695, 0.8097, 0.7639], ["Ti", 0.6681, 0.8172, 0.7132], ["O", 0.7369, 0.3553, 0.7511], ["O", 0.9969, 0.3918, 0.7671], ["O", 0.6451, 0.5514, 0.7731], ["O", 0.7308, 0.3642, 0.8565], ["O", 0.2135, 0.7306, 0.9063], ["O", 0.5741, 0.8788, 0.8076], ["Be", 0.0132, 0.8347, 0.6746], ["O", 0.7196, 0.6845, 0.716], ["Ti", 0.4003, 0.5629, 0.6777], ["Ti", 0.6609, 0.172, 0.7332], ["Ti", 0.7704, 0.7778, 0.8801], ["O", 0.884, 0.5841, 0.7164], ["O", 0.2157, 0.4353, 0.8568], ["O", 0.8225, 0.2558, 0.7085]]}, "definitions": "The barrier for holes is the channel's valence edge less the insulator's, and that for electrons is the insulator's conduction edge less the channel's. By our own rule, the glass's valence edge passes over one filled level for every 20 anions, which in oxides usually puts it 0.2 to 0.7 eV under the highest, and with nitrogen can put it further. Its conduction edge passes over up to as many empty levels that are spread over fewer than ten atoms.", "run_times": ["r²SCAN and HSE06 on the channel's crystal (4 atoms): 11 s on 16 vCPUs (Intel Xeon).", "melt, quench and vibrations of the glass with PET-MAD, 6 runs (117 atoms): 2,431 to 4,009 s each on 4 vCPUs (AMD EPYC).", "r²SCAN relaxation of the glass in the DFT code, 6 runs (117 atoms): 171 to 417 s each on 16 vCPUs (AMD EPYC).", "levels of the glass in the DFT code, once with HSE06 and twice with dielectric-dependent PBE0, 6 runs (117 atoms): 434 to 1,098 s each on 16 vCPUs (AMD EPYC, Intel Xeon).", "melt and quench of the insulator on the channel with PET-MAD, 10 runs (294 atoms): 985 to 2,356 s each on 16 vCPUs (AMD EPYC, Intel Xeon).", "r²SCAN relaxation of the stack in the DFT code, 10 runs (384 atoms): 344 to 1,113 s each on 16 vCPUs (Intel Xeon)."]}